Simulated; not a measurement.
{"formula": "Sr4SbTe2Br", "space_group": "I4/mmm", "property": "relaxed structure and formation energy", "method": {"name": "r²SCAN+rVV10", "program": "dft"}, "notes": ["A learned potential took the relaxation's first steps, and DFT finished it. No distortion of lower symmetry was looked for, except any that an order of spins or orbitals brings, so the crystal may be unstable against one.", "The values with spin–orbit coupling rest on a further run, with no atom moved. All the others leave it out.", "The hull is built from a list of measured and predicted phases of these elements, in the same method. Most of those were relaxed by a learned potential and then loosely by DFT, which in a few left the potential's cell as it was.", "A label such as Sr1 counts that element's sites, in the structure's order.", "Our list of phases has no other structure of this formula, so none was compared.", "The gap in r²SCAN+rVV10 is typically 20 to 30% too narrow, by our tests.", "With spin–orbit coupling a gap in r²SCAN+rVV10 is usually too narrow, so it needn't be nearer the real one than the gap without."], "structure": {"cell": {"a": 6.599, "c": 13.363}, "sites": [["Sr", "4c", 0, 0.5, 0], ["Sr", "4e", 0, 0, 0.2402], ["Sb", "2a", 0, 0, 0], ["Te", "4d", 0, 0.5, 0.25], ["Br", "2b", 0, 0, 0.5]], "relaxed_in": "r²SCAN+rVV10", "before_relaxation": {"source": "a calculated one from the Alexandria database", "space_group": "I4/mmm", "cell": {"a": 6.653, "c": 13.527}, "sites": [["Sr", "4c", 0, 0.5, 0], ["Sr", "4e", 0, 0, 0.2384], ["Sb", "2a", 0, 0, 0], ["Te", "4d", 0, 0.5, 0.25], ["Br", "2b", 0, 0, 0.5]]}}, "values": {"formation_energy_eV_per_atom": -1.883, "energy_above_hull_meV_per_atom": 10, "cohesive_energy_eV_per_atom": 4.02, "band_gap_eV": 1.37, "gap_is_direct": false, "least_direct_gap_eV": 1.38, "density_g_per_cm3": 4.61, "volume_Å3_per_atom": 36.37, "magnetic_order": "none", "formation_energy_with_spin_orbit_eV_per_atom": -1.878, "band_gap_with_spin_orbit_eV": 1.24, "least_direct_gap_with_spin_orbit_eV": 1.26, "dimensions_of_bonding": 3, "is_polar": false, "nearest_neighbours_Å": {"Sr–Sb": 3.21, "Sr–Br": 3.3, "Sr–Te": 3.3}, "neighbours": {"Sr1": "2 Sb at 3.30 Å, 2 Br at 3.30 Å and 2 Te at 3.34 Å", "Sr2": "1 Sb at 3.21 Å, 4 Te at 3.30 Å and 1 Br at 3.47 Å", "Sb": "6 Sr (2 at 3.21 and 4 at 3.30 Å) [octahedron]", "Te": "6 Sr (4 at 3.30 and 2 at 3.34 Å)", "Br": "6 Sr (4 at 3.30 and 2 at 3.47 Å)"}, "lowest_mixture_of_other_formulas": [{"formula": "SrTe", "space_group": "Fm-3m", "share_of_atoms": 0.5, "formation_energy_eV_per_atom": -2.04, "structure_is_from": "the Materials Project"}, {"formula": "Sr5Sb3Br", "space_group": "P6_3/mcm", "share_of_atoms": 0.375, "formation_energy_eV_per_atom": -1.519, "structure_is_by_analogy": true}, {"formula": "SrBr2", "space_group": "P4/n", "share_of_atoms": 0.125, "formation_energy_eV_per_atom": -2.424, "structure_is_from": "the Materials Project"}], "energy_above_that_mixture_meV_per_atom": 10}, "notes_on_the_results": {"notes": ["Through its 2 Te and 2 Br, Sr1 shares edges with 4 Sr, and corners with 12 Sr (Sr–Te/Br–Sr 88 to 180°). Through its 4 Te and 1 Br, Sr2 shares edges with 8 Sr, and corners with 9 Sr (Sr–Te/Br–Sr 88 to 180°). That count leaves out Sb.", "The formation energy is relative to fcc Sr (ferromagnetic in r²SCAN+rVV10, unlike the real metal; the moments lower that metal by about 8 meV per Sr atom), rhombohedral Sb, trigonal Te and solid Br₂.", "No moments survive from a start with parallel spins.", "The band gap is indirect, from the zone-boundary point k = (0, 0, 1) to Γ. The least direct gap lies at the zone-boundary point k = (0, 0, 1). Here k is in the reciprocal axes of the conventional cell."], "on_the_method": {"known_error": "On compounds with a large volume per atom in our tests, it missed measured formation enthalpies by 0.06 eV per atom and volumes by 1.7% on average. Its competing phases and elements may have used any of our builds. Put on one zero, their energies agreed within 0.13 meV per atom in nine of ten, but about one magnetic run in fifty ended in another state."}}, "run_times": {"relaxation_and_ground_state": ["The learned potential PET-MAD, first guess at the structure, which DFT may not use (8 atoms): 14 s on 4 vCPUs (AMD EPYC).", "r²SCAN+rVV10 single point, 2 runs (8 atoms): 6 s (32 k-points, spin-polarised) and 9 s (3×3×3 k-mesh) on 4 vCPUs.", "r²SCAN+rVV10 relaxation (8 atoms, 32 k-points, 5 steps): 7 s on 4 vCPUs (AMD EPYC).", "r²SCAN+rVV10 relaxation (8 atoms, 147 k-points, 4 steps): 11 s on 16 vCPUs (Intel Xeon).", "r²SCAN+rVV10 single point with band energies, 2 runs (8 atoms, 32 k-points): 12 s (bands at 6 k-points) and 21 s (bands at 40 k-points) on 4 vCPUs (Intel Xeon).", "r²SCAN+rVV10+SOC single point with band energies, 2 runs (8 atoms, 3×3×3 k-mesh): 5 s (bands at 7 k-points) and 5 s (with a search for the band edges over many further k-points) on 16 vCPUs (AMD EPYC).", "Together these used 10 vCPU-minutes."]}}